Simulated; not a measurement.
{"formula": "Cs4CdSb2Cl12", "space_group": "R-3m", "property": "orbital make-up of the electronic states", "method": {"name": "r²SCAN+rVV10, with Löwdin's projections of the states", "program": "our DFT code", "known_error": "In our tests on 61 crystals, our DFT code and VASP agreed within 0.05 eV on a centre and 1 point on a share nine times in ten, but another choice of orbitals often changes a share by 10 to 60% of itself, and typically moves a centre by 0.1 eV, or by 0.3 for an early metal's d and 0.7 for a metal's p."}, "notes": ["Our DFT code projects the states on free atoms' orbitals, made orthogonal by Löwdin's method, and our own script averages over energy, so counts and shares are approximate.", "A shell's centre is the mean energy of the middle 80% of its filled states, over all its element's atoms, and its marks are the means around their 10% and 90% points. Its count includes its share of the bonds, so a formally empty shell has one too.", "In our tests against measurement (in arXiv:1505.05245 and arXiv:2007.11150), r²SCAN put the d states of Zn and Cd 1.6 to 3.2 eV too high.", "Energies are from the valence-band top, and states are counted down to −17 eV. A shell may have gaps between its marks, so its centre is a mean and needn't be a level. Weight in a distant band can pull a mark far out, and the centre too.", "The shares of the highest filled and the lowest empty state are means over any states that are degenerate with them. Those within 0.3 eV can differ, since a flatter band nearby can outweigh that state.", "The rest of the states lies in shells that aren't named, such as most elements' outer s, or in no orbital, as between the atoms. Most metals' empty p shells aren't projected on, so their neighbours' counts and shares take in part of that weight.", "The empty d shell of Cs isn't projected on, so the other atoms' shares take in part of that weight.", "These states are calculated without spin–orbit coupling, which would split Cs 5p and Sb 5p.", "The remaining notes are on the crystal's structure and ground state.", "The gap of a halide in r²SCAN+rVV10 is typically 25 to 35% too narrow, by our tests."], "structure": {"cell": {"a": 7.505, "c": 36.646}, "sites": [["Cs", "6c", 0, 0, 0.1237], ["Cs", "6c", 0, 0, 0.3744], ["Cd", "3a", 0, 0, 0], ["Sb", "6c", 0, 0, 0.2446], ["Cl", "18h", 0.1601, 0.8399, 0.2071], ["Cl", "18h", 0.1621, 0.8379, 0.9586]], "relaxed_in": "r²SCAN+rVV10", "starting_structure": "a calculated one from the Open Quantum Materials Database"}, "values": {"filled_shells": {"Cs 5p": {"electrons_per_atom": 6.0, "centre_eV": -7.19, "lower_mark_eV": -7.3, "upper_mark_eV": -7.1}, "Cd 4d": {"electrons_per_atom": 10.0, "centre_eV": -7.58, "lower_mark_eV": -7.7, "upper_mark_eV": -6.9}, "Sb 5s": {"electrons_per_atom": 1.9, "centre_eV": -7.3, "lower_mark_eV": -12.8, "upper_mark_eV": -0.3}, "Sb 5p": {"electrons_per_atom": 2.0, "centre_eV": null, "lower_mark_eV": null, "upper_mark_eV": -3.0}, "Cl 3p": {"electrons_per_atom": 5.6, "centre_eV": -2.45, "lower_mark_eV": -4.4, "upper_mark_eV": -1.5}}, "shares_within_0.3_eV_of_the_valence_band_top_percent": {"Cl 3p": 72, "Sb 5s": 22, "Sb 5p": 2, "Cd 4d": 2, "the rest": 2}, "shares_within_0.3_eV_of_the_conduction_band_bottom_percent": {"Sb 5p": 45, "Cl 3p": 20, "Sb 5s": 1, "the rest": 35}, "shares_of_the_highest_filled_state_percent": {"Cl 3p": 72, "Sb 5s": 22, "Cd 4d": 2, "Sb 5p": 2, "the rest": 2}, "shares_of_the_lowest_empty_state_percent": {"Sb 5p": 48, "Cl 3p": 17, "Sb 5s": 1, "the rest": 34}}, "ground_state": {"method": "r²SCAN+rVV10", "program": "our DFT code", "energy_above_hull_meV_per_atom": 0, "magnetic_order": "none"}, "notes_on_the_results": {"notes": ["Part of Sb 5p lies far down, among the s bands, which pull its lower mark down to −14.9 eV, and can pull its centre too, which comes out at −5.67 eV, so neither is given as a value.", "The highest energy at which Cs 5p holds most of the states is −7.12 eV, and the next band begins 1.90 eV above that."]}, "run_times": {"this_property": ["Our DFT code, r²SCAN+rVV10 single point with density of states (19 atoms, 4×4×4 k-mesh, 9×9×9 k-mesh for the density of states): 34 s on 16 vCPUs (AMD EPYC)."]}}